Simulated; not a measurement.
{"formula": "CsY(SeO4)2", "space_group": "P-3", "property": "band gap", "method": {"name": "HSE06, without phonons or spin–orbit coupling, but for the values that name the coupling", "program": "dft"}, "notes": ["Coordinates of k are in the reciprocal axes of the conventional cell."], "structure": {"cell": {"a": 5.448, "c": 8.954}, "sites": [["Cs", "1a", 0, 0, 0], ["Y", "1b", 0, 0, 0.5], ["Se", "2d", "1/3", "2/3", 0.283], ["O", "2d", "1/3", "2/3", 0.1026], ["O", "6g", 0.0812, 0.3593, 0.3474]], "relaxed_in": "r²SCAN", "starting_structure": "a calculated one from the Alexandria database"}, "values": {"band_gap_eV": 6.28, "gap_type": "direct", "valence_top_at": "Γ", "conduction_bottom_at": "Γ", "least_direct_gap_eV": 6.28, "band_gap_with_spin_orbit_eV": 6.27}, "ground_state": {"method": "r²SCAN", "program": "dft", "energy_above_hull_meV_per_atom": 0, "band_gap_eV": 5.01, "magnetic_order": "none"}, "notes_on_the_results": {"notes": ["The valence bands are as high at a point near k = (0.11, −0.06, 0.26), to within 0.01 eV.", "The gap with spin–orbit coupling is HSE06's, less the 0.01 eV that the coupling takes from the gap in r²SCAN on this structure."], "on_the_method": {"known_error": "In our tests on 19 crystals other than halides to which it gave over 6 eV, HSE06 missed the measured gap, mostly an edge of absorption, by 0.65 eV on average, and was usually too narrow."}}, "run_times": {"this_property": ["HSE06 single point with band energies (12 atoms, 24 k-points, bands at 1 k-point): 11 s on 16 vCPUs (AMD EPYC).", "r²SCAN+SOC single point with band energies (12 atoms, 48 k-points, with a search for the band edges over many further k-points): 7 s on 16 vCPUs (AMD EPYC).", "Together these used 4.8 vCPU-minutes.", "Of these, the runs added for a study of the band edges with spin–orbit coupling (methods run: r²SCAN+SOC) used 1.9 vCPU-minutes.", "A calculation may also rest on runs that weren't added for it."]}}